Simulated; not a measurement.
{"formula": "SrMg2FeH8", "space_group": "P-3m1", "property": "orbital make-up of the electronic states", "method": {"name": "r²SCAN, with Löwdin's projections of the states", "program": "our DFT code", "known_error": "In our tests on 61 crystals, our DFT code and VASP agreed within 0.05 eV on a centre and 1 point on a share nine times in ten, but another choice of orbitals often changes a share by 10 to 60% of itself, and typically moves a centre by 0.1 eV, or by 0.3 for an early metal's d and 0.7 for a metal's p."}, "notes": ["Our DFT code projects the states on free atoms' orbitals, made orthogonal by Löwdin's method, and our own script averages over energy, so counts and shares are approximate.", "A shell's centre is the mean energy of the middle 80% of its filled states, over all its element's atoms, and its marks are the means around their 10% and 90% points. Its count includes its share of the bonds, so a formally empty shell has one too.", "Energies are from the valence-band top, and states are counted down to −12 eV. A shell may have gaps between its marks, so its centre is a mean and needn't be a level. Weight in a distant band can pull a mark far out, and the centre too.", "The shares of the highest filled and the lowest empty state are means over any states that are degenerate with them. Those within 0.3 eV can differ, since a flatter band nearby can outweigh that state.", "The rest of the states lies in shells that aren't named, such as most elements' outer s, or in no orbital, as between the atoms. Most metals' empty p shells aren't projected on, so their neighbours' counts and shares take in part of that weight.", "The empty d shell of Sr is projected on for the shares, and not for the counts.", "The d shell of Sr is wide enough to take in part of the neighbours' states, so its weight in the filled states can be too high.", "The remaining notes are on the crystal's structure and ground state.", "The gap in r²SCAN is typically 20 to 30% too narrow, by our tests."], "values": {"filled_shells": {"Fe 3d": {"electrons_per_atom": 7.3, "centre_eV": -0.87, "lower_mark_eV": -3.6, "upper_mark_eV": -0.1}, "H 1s": {"electrons_per_atom": 1.5, "centre_eV": -3.4, "lower_mark_eV": -6.3, "upper_mark_eV": -1.8}}, "shares_within_0.3_eV_of_the_valence_band_top_percent": {"Fe 3d": 93, "H 1s": 2, "Sr 4d": 2, "the rest": 4}, "shares_within_0.3_eV_of_the_conduction_band_bottom_percent": {"Fe 3d": 48, "Sr 4d": 35, "H 1s": 10, "the rest": 8}, "shares_of_the_highest_filled_state_percent": {"Fe 3d": 97, "H 1s": 1, "the rest": 3}, "shares_of_the_lowest_empty_state_percent": {"Fe 3d": 51, "Sr 4d": 35, "H 1s": 8, "the rest": 6}}, "structure": {"cell": {"a": 4.468, "c": 6.539}, "sites": [["Sr", "1a", 0, 0, 0], ["Mg", "2d", "1/3", "2/3", 0.3791], ["Fe", "1b", 0, 0, 0.5], ["H", "2d", "1/3", "2/3", 0.0882], ["H", "6i", 0.1611, 0.8389, 0.643]], "relaxed_in": "r²SCAN", "starting_structure": "a calculated one from the Materials Project"}, "ground_state": {"method": "r²SCAN", "program": "our DFT code", "energy_above_hull_meV_per_atom": 0, "magnetic_order": "none"}, "run_times": {"this_property": ["Our DFT code, r²SCAN single point with density of states, 2 runs (12 atoms, 196 k-points, 1,764-point k-mesh for the density of states): 6 to 7 s each on 16 vCPUs (AMD EPYC).", "Of these, the runs added for the analysis of the shells (methods run: r²SCAN) used 96 vCPU-seconds.", "Of these, the runs added for the analysis of the band edges (methods run: r²SCAN) used 1.9 vCPU-minutes.", "A calculation may also rest on runs that weren't added for it."]}}